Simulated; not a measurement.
{"formula": "K2PuF6", "space_group": "Immm", "property": "relaxed structure and formation energy", "method": {"name": "r²SCAN+U (U = 1 eV on Pu)", "program": "dft", "known_error": "On 18 oxides and halides of Np and Pu in our tests, each left out of the fit of its elements' energies, it missed measured formation enthalpies by 0.04 eV per atom on average, but, partly against estimated enthalpies, it put some halides 0.05 to 0.27 too low."}, "notes": ["A learned potential took the relaxation's first steps, and DFT finished it. No distortion of lower symmetry was looked for, except any that an order of spins or orbitals brings, so the crystal may be unstable against one.", "The values with spin–orbit coupling rest on a further run, with no atom moved and the spins started along c. All the others leave it out.", "The hull is built from a list of measured and predicted phases of these elements, in the same method. Most of those were relaxed by a learned potential and then loosely by DFT, which in a few left the potential's cell as it was.", "The energies of the metals with a U, and of O₂, F₂ and Cl₂, each have a shift that is fitted to measured formation enthalpies.", "The density takes Pu's mass number as 244.", "A label such as F1 counts that element's sites, in the structure's order.", "The formation energy is relative to bcc K, Pu's fitted energy and F₂'s fitted energy.", "The moments on plutonium are the spins alone, without the orbital moment, which opposes the spin and is usually as large or larger. The real moments on plutonium, and their order, may be quite different, or they may vanish.", "Plutonium has no stable isotope, so this crystal is radioactive.", "The formation energy isn't corrected for spin–orbit coupling.", "In our tests on NpO₂ and PuO₂, the gap in r²SCAN+U was 0.9 to 1.4 eV too narrow (against the measured gaps in McCleskey et al., J. Appl. Phys. 113, 013515, 2013).", "r²SCAN+U can choose the wrong magnetic order, or give one to a crystal that really has none."], "caution": "Some of these results are doubtful; see the notes after them.", "values": {"formation_energy_eV_per_atom": -3.601, "energy_above_hull_meV_per_atom": 0, "band_gap_eV": 2.43, "gap_is_direct": false, "least_direct_gap_eV": 2.54, "density_g_per_cm3": 4.78, "volume_Å3_per_atom": 16.84, "magnetic_order": "ferromagnetic", "kind_of_order_is_decided_in_this_method": false, "net_moment_μB_per_formula_unit": 4.0, "band_gap_with_spin_orbit_eV": 2.43, "dimensions_of_bonding": 3, "is_polar": false, "nearest_neighbours_Å": {"Pu–F": 2.19, "K–F": 2.66}, "neighbours": {"K": "8 F (4 at 2.66, 2 at 2.70 and 2 at 2.75 Å) [distorted KF₈ cube]", "Pu": "8 F (4 at 2.19 and 4 at 2.37 Å) [PuF₈ cube]", "F1": "2 Pu at 2.37 Å (117° apart) and 2 K at 2.75 Å", "F2": "1 Pu at 2.19 Å and 3 K (2 at 2.66 and 1 at 2.70 Å)"}, "lowest_mixture_of_other_formulas": [{"formula": "K7Pu6F31", "space_group": "R3", "share_of_atoms": 0.638, "formation_energy_eV_per_atom": -3.721, "structure_is_by_analogy": true}, {"formula": "K5PuF9", "space_group": "Cmc2_1", "share_of_atoms": 0.362, "formation_energy_eV_per_atom": -3.341, "structure_is_by_analogy": true}], "energy_above_that_mixture_meV_per_atom": -17}, "structure": {"cell": {"a": 4.048, "b": 6.057, "c": 12.364}, "sites": [["K", "4i", 0, 0, 0.3313], ["Pu", "2a", 0, 0, 0], ["F", "4h", 0, 0.2966, 0.5], ["F", "8l", 0, 0.2196, 0.1412]], "relaxed_in": "r²SCAN+U (U = 1 eV on Pu)", "before_relaxation": {"source": "a calculated one, made by putting other elements into a structure from the Materials Project or the Crystallography Open Database and relaxing it with the learned potential PET-OMat", "space_group": "Immm", "cell": {"a": 4.116, "b": 6.18, "c": 12.484}, "sites": [["K", "4i", 0, 0, 0.333], ["Pu", "2a", 0, 0, 0], ["F", "4h", 0, 0.3025, 0.5], ["F", "8l", 0, 0.2202, 0.1384]]}}, "notes_on_the_results": {"notes": ["Another state ties with parallel spins, which are shown by convention.", "The lowest orders that were compared lie within 1 meV per magnetic atom of each other, so in this method the crystal would order only below about 10 K, if at all, unless other pairs of spins couple more strongly.", "Through its 8 F, Pu shares edges with 2 Pu. That count leaves out K.", "Another structure of this formula, one built by analogy with a form of K₂CeF₆, in space group P-62m, lies 1 meV per atom above the crystal, which counts as a tie, and its volume is about 10% smaller.", "The relaxed crystal is itself among the listed phases, one built by analogy with a form of K₂UF₆.", "The magnetic order is undecided, since the lowest states are too close to rank with confidence.", "The gap depends on the order: in r²SCAN+U and on the same k-points, another state, with opposed spins and no net moment, has a gap that is 0.18 eV wider.", "An order of the f orbitals strains the crystal by up to 0.3% and shifts atoms by up to 0.03 Å, which is averaged out in the structure that is given. Before that averaging, Pu has 8 F (4 at 2.19, 2 at 2.35 and 2 at 2.39 Å).", "Occupations of the f shells' natural orbitals, out of 1 for each spin, with U = 1 eV on Pu: Pu, majority 0.99 × 4, 0.16, 0.09, 0.06 and minority 0.12, 0.08, 0.05, 0.04 × 3, 0.02. These 5f orbitals are found without spin–orbit coupling, which would mix them, so the real states are combinations of them.", "The electrons with a U may settle in several states, and this is the lowest that a search found in this cell. The orbitals with a U have less symmetry than the starting structure, and the atoms were free to follow.", "The band gap is indirect, from Γ to the zone-boundary point k = (0.5, 0.5, 0). Both edges of the gap belong to the majority spin. The least direct gap within one spin lies at Γ. Here k is in the reciprocal axes of the conventional cell."]}, "run_times": {"relaxation_and_ground_state": ["r²SCAN+U single point, 13 runs (spin-polarised): from 16 s (9 atoms, 45 k-points, light settings) to 3.7 min (18 atoms, 135 k-points) on 4 vCPUs, summing to 11 min.", "r²SCAN+U single point, 2 runs (18 atoms, spin-polarised, light settings): 10 s (36 k-points) and 20 s (40 k-points) on 16 vCPUs (Intel Xeon).", "r²SCAN+U search for the lowest filling of the orbitals, 3 runs (9 atoms, 16 k-points, spin-polarised, light settings): 20 s to 1.7 min each on 4 vCPUs (Intel Xeon), summing to 2.5 min.", "r²SCAN+U relaxation, 4 runs (9 atoms, spin-polarised): from 34 s (64 k-points, 4 steps) to 3.5 min (72 k-points, 9 steps) on 4 vCPUs, summing to 7.9 min.", "r²SCAN+U relaxation (9 atoms, 240 k-points, spin-polarised, 2 steps): 50 s on 16 vCPUs (Intel Xeon).", "r²SCAN+U single point with band energies, 3 runs (9 atoms, spin-polarised): from 46 s (45 k-points, bands at 14 k-points) to 81 s (270 k-points, bands at 19 k-points) on 4 vCPUs, summing to 3.0 min.", "r²SCAN+U+SOC single point with band energies (9 atoms, 45 k-points, bands at 14 k-points): 38 s on 16 vCPUs (Intel Xeon 6975P-C).", "Together these used 2.2 vCPU-hours."]}}